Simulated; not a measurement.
{"formula": "LaRu4P12", "space_group": "Im-3", "property": "Raman spectrum", "method": {"name": "harmonic modes at Γ, from force constants by perturbation theory in r²SCAN", "program": "The DFT code, with our own scripts for the modes and their symmetries", "known_error": "In our tests on 8 metals, half of 23 measured Raman lines were met within 2.1%, but three were 13 to 15% off."}, "notes": ["Only a few kinds of bond are examined in naming a mode's motion, so it may also stretch others.", "The lines' areas aren't calculated.", "The k-points can move a metal's low modes far: in our tests a denser mesh raised one by half in one metal, and made a large imaginary one real in another."], "caution": "Some of these results are doubtful; see the notes after them.", "structure": {"cell": {"a": 8.085}, "sites": [["La", "2a", 0, 0, 0], ["Ru", "8c", 0.25, 0.25, 0.25], ["P", "24g", 0, 0.1439, 0.3583]], "relaxed_in": "r²SCAN", "starting_structure": "a calculated one from the Materials Project"}, "values": {"lines_allowed_by_symmetry": 8, "strongest_line_cm-1": null, "strongest_line_percent_of_area": null, "strongest_line_efficiency_1e-9_per_cm_per_sr": null, "total_efficiency_1e-9_per_cm_per_sr": null, "lines": [{"frequency_cm-1": 252, "symmetry": "Tg", "kinetic_energy_and_motion": "P 100%"}, {"frequency_cm-1": 305, "symmetry": "Tg", "kinetic_energy_and_motion": "P 100%"}, {"frequency_cm-1": 343, "symmetry": "Tg", "kinetic_energy_and_motion": "P 100%; stretches Ru–P"}, {"frequency_cm-1": 353, "symmetry": "Eg", "kinetic_energy_and_motion": "P 100%; stretches P–P"}, {"frequency_cm-1": 366, "symmetry": "Ag", "kinetic_energy_and_motion": "P 100%; stretches P–P"}, {"frequency_cm-1": 406, "symmetry": "Tg", "kinetic_energy_and_motion": "P 100%; stretches Ru–P"}, {"frequency_cm-1": 418, "symmetry": "Eg", "kinetic_energy_and_motion": "P 100%; stretches P–P"}, {"frequency_cm-1": 431, "symmetry": "Ag", "kinetic_energy_and_motion": "P 100%; stretches P–P"}], "optical_modes_by_where_symmetry_allows_them": {"Raman": "2Ag + 2Eg + 4Tg", "infrared": "8Tu", "neither Raman nor infrared": "2Au + 2Eu"}}, "ground_state": {"method": "r²SCAN", "program": "dft", "energy_above_hull_meV_per_atom": 0, "magnetic_order": "none"}, "notes_on_the_results": {"notes": ["In r²SCAN the crystal has no gap, so any laser would be in resonance.", "A separate calculation of its harmonic spectrum, by frozen waves, found no imaginary mode at its own wavevectors."]}, "run_times": {"this_property": ["r²SCAN DFPT Γ-point phonons with their ground state (17 atoms, 7×7×7 k-mesh): 12 min on 16 vCPUs (AMD EPYC)."]}}